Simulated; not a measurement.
{"formula": "FeIr3Al2", "space_group": "P4/mmm", "property": "magnetic ground state among collinear orders", "method": {"name": "r²SCAN", "program": "dft", "known_error": "On metals of V to Ni other than oxides and halides in our tests, it told rightly whether a magnet has a net moment or is an antiferromagnet in 82 of 96, made strong magnets' net moments 14% too large on average, and gave moments to 13 of 22 that have no magnetic order. Its competing phases and elements may have used any of our builds. Put on one zero, their energies agreed within 0.13 meV per atom in nine of ten, but about one magnetic run in fifty ended in another state."}, "notes": ["The moments are spins alone, and a site's is that within a sphere whose radius is about 0.4 of its atom's shortest bond.", "A label such as Ir1 counts that element's sites, in the structure's order.", "The values with spin–orbit coupling rest on a further run, with no atom moved and the spins started along c. All the others leave it out.", "Moments that are too large can reverse the polarisation's sign, as they do in iron.", "r²SCAN puts the magnetic metals Cr, Fe and Co too low in energy beside many of their compounds, so one that has been made can seem unstable, most of all where that element is among its competing phases.", "In our tests r²SCAN made most magnetic metals' net moments too large, a few by over half. A weak moment can be several times too large, and even a large one may not be real."], "caution": "Some of these results are doubtful; see the notes after them.", "values": {"magnetic_order": "ferromagnetic", "kind_of_order_is_decided_in_this_method": true, "net_moment_μB_per_formula_unit": 4.37, "magnetisation_T": 0.63, "site_moments_μB": {"Fe": 3.41, "Ir1": 0.03, "Ir2": 0.49}, "spin_polarisation_at_fermi_level_percent": -40, "with_spin_orbit": {"sizes_of_spin_moments_μB": {"Fe": 3.4, "Ir": {"from": 0.04, "to": 0.48}}, "net_spin_moment_μB_per_formula_unit": 4.37}, "without_it_on_the_same_k_points": {"sizes_of_spin_moments_μB": {"Fe": 3.41, "Ir": {"from": 0.04, "to": 0.5}}, "net_spin_moment_μB_per_formula_unit": 4.41}, "list_of_orders": [{"order": "parallel spins", "energy_meV_per_magnetic_atom": 0}, {"order": "spins opposed in none of the Fe–Fe pairs at 2.99 Å and half at 9.04 Å", "energy_meV_per_magnetic_atom": 16.0}, {"order": "spins opposed in all of the Fe–Fe pairs at 2.99 Å and all at 9.04 Å", "energy_meV_per_magnetic_atom": 22}, {"order": "spins opposed in none of the Fe–Fe pairs at 2.99 Å and all at 9.04 Å", "energy_meV_per_magnetic_atom": 30}]}, "structure": {"cell": {"a": 2.99, "c": 9.036}, "sites": [["Fe", "1a", 0, 0, 0], ["Ir", "1d", 0.5, 0.5, 0.5], ["Ir", "2h", 0.5, 0.5, 0.1698], ["Al", "2g", 0, 0, 0.3325]], "relaxed_in": "r²SCAN", "starting_structure": "a calculated one from the Alexandria database"}, "ground_state": {"method": "r²SCAN", "program": "dft", "energy_above_hull_meV_per_atom": 15}, "notes_on_the_results": {"notes": ["By their coarse meshes of k-points, the list's energies can be several meV off.", "The polarisation is averaged over about 0.1 eV, and is negative since it favours the minority spin.", "This is the lowest state found from ten collinear starts. The list's distances and energies, per Fe, are from rougher runs with fewer k-points, on the structure relaxed from parallel spins. With the two compared states relaxed and with the full k-points, the best other state of short period (spins opposed in all of the pairs at 2.99 Å and all at 9.04 Å) lies 21 meV per Fe higher. An order that turns over less often, as with two layers up and two down, or unevenly, as with one spin in four, lies closer to parallel spins, at +16.4 meV per Fe with the full k-points, but isn't counted as the best other state. The list leaves out further states, from +41 up."]}}